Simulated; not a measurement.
{"formula": "Li2CaNpTe4", "space_group": "P2/m", "property": "magnetic ground state among collinear orders", "method": {"name": "r²SCAN+rVV10", "program": "dft", "known_error": "On compounds of Ce, Yb and the actinides in our tests, it told rightly whether a magnet has a net moment or is an antiferromagnet in 29 of 41, and gave moments to 30 of 43 that have no magnetic order."}, "notes": ["The moments are spins alone, and a site's is that within a sphere whose radius is about 0.4 of its atom's shortest bond.", "A label such as Te1 counts that element's sites, in the structure's order.", "The values with spin–orbit coupling rest on a further run, with no atom moved and the spins started along c. All the others leave it out. A small change in an actinide's spin doesn't show that the coupling matters little.", "A partly filled 5f shell has several states in r²SCAN, and a calculation can end in one that is up to 0.1 eV per atom above the lowest, with another gap and another ranking of the magnetic orders.", "The moments on neptunium are the spins alone, without the orbital moment, which opposes the spin and is usually as large or larger. The real moments on neptunium, and their order, may be quite different, or they may vanish.", "The fillings of the 5f orbitals in these states weren't compared, so some of the difference between them may not be a coupling of the spins.", "With moments on an open 5f shell, the gap in r²SCAN+rVV10 was typically one to two thirds of HSE06's in our tests, both without spin–orbit coupling, which may narrow them."], "caution": "Some of these results are doubtful; see the notes after them.", "structure": {"cell": {"a": 7.405, "b": 4.389, "c": 7.574, "beta": 109.45}, "sites": [["Li", "1a", 0, 0, 0], ["Li", "1f", 0, 0.5, 0.5], ["Ca", "1e", 0.5, 0.5, 0], ["Np", "1g", 0.5, 0, 0.5], ["Te", "2m", 0.2442, 0, 0.7377], ["Te", "2n", 0.2426, 0.5, 0.2547]], "relaxed_in": "r²SCAN+rVV10", "starting_structure": "a calculated one from the Alexandria database"}, "values": {"magnetic_order": "antiferromagnetic", "kind_of_order_is_decided_in_this_method": true, "net_moment_μB_per_formula_unit": 0.0, "site_moments_μB": {"Np": [3.32, -3.32], "Te1": [0.06, -0.06]}, "with_spin_orbit": {"sizes_of_spin_moments_μB": {"Np": 3.14}}, "without_it_on_the_same_k_points": {"sizes_of_spin_moments_μB": {"Np": 3.32}}, "list_of_orders": [{"order": "the ground state's order (spins opposed in all of the Np–Np pairs at 4.38 Å, none at 7.48 Å and none at 7.51 Å)", "energy_meV_per_magnetic_atom": -93}, {"order": "spins opposed in all of the Np–Np pairs at 4.38 Å, none at 7.48 Å and all at 7.51 Å", "energy_meV_per_magnetic_atom": -91}, {"order": "spins opposed in all of the Np–Np pairs at 4.38 Å, all at 7.48 Å and none at 7.51 Å", "energy_meV_per_magnetic_atom": -90}, {"order": "spins opposed in all of the Np–Np pairs at 4.38 Å, half at 7.48 Å and half at 7.51 Å", "energy_meV_per_magnetic_atom": -89}, {"order": "parallel spins", "energy_meV_per_magnetic_atom": 0}]}, "ground_state": {"method": "r²SCAN+rVV10", "program": "dft", "energy_above_hull_meV_per_atom": 71}, "notes_on_the_results": {"notes": ["By their coarse meshes of k-points, the list's energies can be several meV off.", "Spins are opposed in all of the Np–Np pairs at 4.39 Å. The spins form alternating (010) layers, 4.4 Å apart.", "This is the lowest state found from 11 collinear starts. The list's distances and energies, per Np, are from rougher runs with fewer k-points, on the structure relaxed from parallel spins. With the two compared states relaxed and with the full k-points, this state lies 100 meV per Np below parallel spins. The list leaves out further states, from −89 up. In the list, the state at 0 is a metal."]}}